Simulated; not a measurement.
{"formula": "W2MoTe2Se4", "space_group": "P3m1", "property": "electric field gradients and quadrupole couplings", "method": {"name": "r²SCAN+rVV10", "program": "dft", "known_error": "In our tests on 74 crystals, 83 quadrupole couplings of various elements lay typically 10% from the measured ones, and within 25% four times in five, though small ones can be far off."}, "notes": ["The gradients are for atoms at rest. Vzz is the tensor's principal value of largest size. A coupling is the size of eQVzz/h, for the isotope's tabulated quadrupole moment Q (Stone, IAEA, INDC(NDS)-0833, 2021). A site's number counts its element's sites in the structure's order.", "Spin–orbit coupling is left out, which can move the gradients at and beside W and Te. In our tests it moved some heavy elements' by next to nothing, and Bi's in Bi₂Se₃ by over half.", "We haven't compared a gradient at W1 and W2 with measurement, so the known error doesn't cover it.", "The remaining notes are on the crystal's structure and ground state.", "Without spin–orbit coupling, a narrow gap in r²SCAN+rVV10 of a compound of Sb, Te, Hg or Tl can be too wide as well as too narrow."], "structure": {"cell": {"a": 3.372, "c": 20.933}, "sites": [["W", "1a", 0, 0, 0], ["W", "1b", "1/3", "2/3", 0.311], ["Mo", "1a", 0, 0, 0.6403], ["Te", "1b", "1/3", "2/3", 0.5514], ["Te", "1b", "1/3", "2/3", 0.7292], ["Se", "1a", 0, 0, 0.2327], ["Se", "1a", 0, 0, 0.3894], ["Se", "1b", "1/3", "2/3", 0.0784], ["Se", "1b", "1/3", "2/3", 0.9216]], "relaxed_in": "r²SCAN+rVV10", "starting_structure": "a calculated one from the Alexandria database"}, "values": {"sites": {"W1": {"Vzz_1e21_V_per_m2": -19.3, "asymmetry": 0.0}, "W2": {"Vzz_1e21_V_per_m2": -19.4, "asymmetry": 0.0}, "Mo": {"Vzz_1e21_V_per_m2": -3.36, "asymmetry": 0.0, "Vzz_axis": "along c", "isotope": "95Mo", "quadrupole_coupling_size_MHz": 1.79, "highest_NQR_line_MHz": 0.537}, "Te1": {"Vzz_1e21_V_per_m2": -19.4, "asymmetry": 0.0}, "Te2": {"Vzz_1e21_V_per_m2": -19.9, "asymmetry": 0.0}, "Se1": {"Vzz_1e21_V_per_m2": -9.68, "asymmetry": 0.0}, "Se2": {"Vzz_1e21_V_per_m2": -9.38, "asymmetry": 0.0}, "Se3": {"Vzz_1e21_V_per_m2": -9.69, "asymmetry": 0.0}, "Se4": {"Vzz_1e21_V_per_m2": -9.98, "asymmetry": 0.0}}}, "ground_state": {"method": "r²SCAN+rVV10", "program": "dft", "energy_above_hull_meV_per_atom": 40, "magnetic_order": "none"}, "notes_on_the_results": {"notes": ["By Löwdin's projections, Mo's d orbitals hold 5.52 electrons, and dxy + dx²−y² − (dxz + dyz)/2 − dz² is +0.07, with z along the axis of Vzz. These counts move charge from anions to cations, so they compare only between sites with like neighbours, and to about 0.03 electron. A positive imbalance makes Vzz more positive, but uneven p orbitals, which aren't counted, often outweigh it."]}, "run_times": {"this_property": ["r²SCAN+rVV10 single point with electric field gradients (9 atoms, 242 k-points): 23 s on 4 vCPUs (AMD EPYC).", "r²SCAN+rVV10 single point (9 atoms, 242 k-points): 29 s on 4 vCPUs (AMD EPYC).", "Together these used 3.5 vCPU-minutes."]}}